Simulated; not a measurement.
{"formula": "FeTiTe3", "space_group": "P2_1/m", "property": "electric field gradients and quadrupole couplings", "method": {"name": "r²SCAN+rVV10", "program": "dft", "known_error": "In our tests on 74 crystals, none a known magnet or with a U, 83 quadrupole couplings lay typically 10% from the measured ones, but small ones can be far off, and in four salts with nearly degenerate d orbitals Fe's Mössbauer splittings were mostly 1.6 to 3 times too large."}, "notes": ["The gradients are for atoms at rest. Vzz is the tensor's principal value of largest size. A coupling is the size of eQVzz/h, for the isotope's tabulated quadrupole moment Q (Stone, IAEA, INDC(NDS)-0833, 2021). A site's number counts its element's sites in the structure's order.", "Spin–orbit coupling is left out, which can move the gradients at and beside Te. In our tests it moved some heavy elements' by next to nothing, and Bi's in Bi₂Se₃ by over half.", "The gradients are those of the magnetic state, whose order, uneven filling of the orbitals or slight distortion can give a site a gradient or an asymmetry that the structure's symmetry forbids. Where it makes a site's atoms differ, the largest is given. An NQR line leaves out the hyperfine field of that order, which would split it.", "The remaining notes are on the crystal's structure and ground state.", "r²SCAN's large moments can open a gap in a chalcogenide or pnictide of Fe, Co or Ni that is really a metal, as FeSe is, though a real gap may also be over twice as wide.", "r²SCAN+rVV10 can choose the wrong magnetic order, or give one to a crystal that really has none."], "caution": "The crystal's structure or ground state is in some doubt; see the notes after the results.", "structure": {"cell": {"a": 7.353, "b": 3.84, "c": 10.499, "beta": 113.94}, "sites": [["Fe", "2e", 0.0283, 0.25, 0.4177], ["Ti", "2e", 0.9706, 0.25, 0.8405], ["Te", "2e", 0.2238, 0.25, 0.6859], ["Te", "2e", 0.2971, 0.25, 0.3245], ["Te", "2e", 0.7552, 0.25, 0.9997]], "relaxed_in": "r²SCAN+rVV10", "starting_structure": "a calculated one from the Alexandria database"}, "values": {"sites": {"Fe": {"Vzz_1e21_V_per_m2": -3.18, "asymmetry": 0.8}, "Ti": {"Vzz_1e21_V_per_m2": -2.92, "asymmetry": 0.51, "Vzz_axis": "at 54° to its shortest bond (to Te)", "isotope": "49Ti", "quadrupole_coupling_size_MHz": 17.4, "highest_NQR_line_MHz": 3.63}, "Te1": {"Vzz_1e21_V_per_m2": -8.19, "asymmetry": 0.78}, "Te2": {"Vzz_1e21_V_per_m2": -6.46, "asymmetry": 0.76}, "Te3": {"Vzz_1e21_V_per_m2": -11.5, "asymmetry": 0.05}}}, "ground_state": {"method": "r²SCAN+rVV10", "program": "dft", "energy_above_hull_meV_per_atom": 31, "magnetic_order": "antiferromagnetic"}, "notes_on_the_results": {"notes": ["The remaining notes are on the crystal's structure and ground state.", "In its magnetic order, a distortion strains the crystal by up to 2.1% and shifts atoms by up to 0.09 Å, which is averaged out in the structure that is given.", "The ground state's band edges weren't searched for again with spin–orbit coupling, so its gap with that may be too wide."]}, "run_times": {"this_property": ["r²SCAN+rVV10 single point with electric field gradients, 2 runs (20 atoms, spin-polarised): 2.2 min (196 k-points) and 12 min (400 k-points) on 16 vCPUs (AMD EPYC)."]}}